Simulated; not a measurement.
{"formula": "Ag2PS3", "space_group": "P2_12_12_1", "property": "Bader charges", "method": {"name": "r²SCAN, with Bader's analysis of the density", "program": "our DFT code", "known_error": "In our tests on over 100 crystals, our DFT code's and VASP's mean charges of an element differed by 0.01 e in the median, and by about 0.3 e at most, in perchlorates, where our DFT code's match a calculation with all the electrons."}, "notes": ["Sites are numbered by element in the order of the structure's list, and are given only where an element's atoms differ by 0.05 e or more.", "A Bader charge is not an oxidation state: in a salt it's usually smaller, and in an alloy it also counts how the atoms share the space.", "Our own script averages the atoms' charges, and gives any maximum of the density on a bond between two like atoms of a non-metal or metalloid to those atoms.", "The remaining notes are on the crystal's structure and ground state.", "r²SCAN puts Cu's and Ag's filled d levels too high, so such a compound's gap is typically 0.6 to 1.1 eV too narrow, and can close."], "structure": {"cell": {"a": 6.293, "b": 11.113, "c": 14.146}, "sites": [["Ag", "4a", -0.0275, 0.1884, 0.3877], ["Ag", "4a", 0.0849, 0.1438, 0.6091], ["Ag", "4a", 0.0944, 0.8768, 0.6363], ["Ag", "4a", 0.2108, 0.7934, 0.3769], ["P", "4a", 0.0692, 0.5025, 0.4581], ["P", "4a", 0.1124, 0.4702, 0.2984], ["S", "4a", 0.086, 0.166, 0.0341], ["S", "4a", 0.1056, 0.8628, 0.991], ["S", "4a", 0.139, 0.4868, 0.0156], ["S", "4a", 0.1809, 0.9685, 0.2606], ["S", "4a", 0.2164, 0.3845, 0.7511], ["S", "4a", 0.235, 0.6904, 0.7872]], "relaxed_in": "r²SCAN", "starting_structure": "a measured one from the Crystallography Open Database"}, "values": {"mean_charges_e": {"Ag": 0.46, "P": 1.26, "S": -0.73}, "charges_of_unlike_sites_e": {"Ag1": 0.49, "Ag2": 0.44, "Ag3": 0.45, "Ag4": 0.48, "S1": -0.68, "S2": -0.73, "S3": -0.78, "S4": -0.76, "S5": -0.7, "S6": -0.72}, "mean_basin_volumes_Å3": {"Ag": 19.4, "P": 11.4, "S": 24.5}}, "ground_state": {"method": "r²SCAN", "program": "our DFT code", "energy_above_hull_meV_per_atom": 0, "magnetic_order": "none"}, "run_times": {"this_property": ["Our DFT code, r²SCAN single point with Bader charges (48 atoms, 54 k-points): 72 s on 16 vCPUs (AMD EPYC)."]}}